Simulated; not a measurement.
{"reaction": "WCl5(PH3) → WCl5 + PH3", "what": "Loss of PH3 from pentachloro(phosphine)tungsten as a neutral molecule, in the gas", "ligands": {"PH3": "phosphine"}, "about": "Each species is calculated as one uncharged molecule in vacuum, in its lowest form found, whatever its form in a real solid, liquid or vapour. Molecules are chosen to fill series, and some have never been made.", "series": ["Loss of PH3 from MCl5(PH3) as a neutral molecule, in the gas", "Loss of L from WCl5L as a neutral molecule, in the gas"], "method": {"program": "The DFT code, in Gaussian basis sets, with all electrons and scalar relativity (X2C).", "structures": "Shapes, conformers and spins were searched with the learned potential OrbMol-v2. The lowest few of each spin were then relaxed in PBE0-D3(BJ), which also gave the harmonic vibrations. That used x2c-TZVPPall on C and H, and the energies' basis on other atoms.", "energies": "Single points on those structures, each with a search for lower electronic states, in x2c-TZVPPall (quadruple zeta from K on) with added diffuse functions, and with no counterpoise correction. Open shells are unrestricted, and so is a singlet where that lowers it. Each species has the spin that is lowest in ωB97M-V, which is the main method. ωB97M(2) is a double hybrid. Its second-order term can fail badly for a partly filled d shell, above all in the first row.", "CCSD(T)": "On restricted Hartree–Fock orbitals, in x2c-TZVPPall, plus MP2's change on going to x2c-QZVPPall with added diffuse functions. Hf to Hg instead have cc-pwCVTZ-PP and cc-pwCVQZ-PP, with core potentials. The valence is correlated, with any shells just under it, and the rest is frozen. It isn't extrapolated to a complete basis.", "thermal_terms": "An ideal gas at 1 bar, of rigid rotors with PBE0-D3(BJ)'s unscaled harmonic vibrations. The entropy of modes under about 100 cm⁻¹ is damped by Grimme's formula. Only one conformer counts, so entropies and free energies of floppy molecules are rough. All the methods share these terms, and the spin–orbit shift.", "charges_and_bond_orders": "Intrinsic charges and spin populations come from the DFT code's own form of intrinsic atomic orbitals, and bond orders are Wiberg–Mayer indices in similar orbitals.", "spin_orbit_coupling": "Its shift is that of self-consistent two-component PBE0, in a triple-zeta basis with spin–orbit core potentials on heavy atoms. A light degenerate radical has its first-order lowering instead, and a free F, Cl or Br atom has its hydride's shift plus that lowering (an atom's from the DFT code's built-in PBE atom)."}, "check_against_measurements": "On 25 measured binding enthalpies of neutral ligands (mostly CO on transition metals, and amines and ethers on group 13), ωB97M-V is off by a mean of 13 kJ/mol (12%), and misses the marks that were set beforehand. Its changes between like molecules are 52% off, and 23 of the 27 clear ones have the right sign. The other methods' mean errors are PBE0-D3(BJ) 14% (a miss), r²SCAN-D4 17% (a miss), ωB97M(2) 27% (a miss), CCSD(T) 9.9% on 18. CCSD(T)'s leaves out 2 cases with a free Cu atom or opposed spins, withheld by a rule made after this check showed that such values can be far off.", "check_of_the_search": "Of 139 random reactions that were searched again, with 2.5 times the effort and other random starts, 0 of 263 species and 2 of 32 saddles came out over 4 kJ/mol lower. The largest fall in a barrier was 41 kJ/mol (13%). The reaction enthalpies moved by a mean of 0.1 kJ/mol (0.04%). That leaves out 1 whose repeat hadn't ended.", "doubts": ["WCl5 has a degenerate ground state, whose spin–orbit lowering (about 13 kJ/mol to first order) is treated only roughly, and may be missed in part or wholly. Every method shares that error."], "products_less_reactants": {"enthalpy_at_298_K_kJ_per_mol": {"ωB97M-V": 64.6, "PBE0-D3(BJ)": 75.2, "r²SCAN-D4": 66.9, "ωB97M(2)": 71.9, "CCSD(T)": 67.3}, "agreement": "The 5 values agree on its sign. They span 11 kJ/mol, or 16% of ωB97M-V's.", "its_parts_kJ_per_mol": {"ωB97M-V electronic energy": 76.8, "spin–orbit shift": -3.8, "PBE0-D3(BJ) zero-point energy": -10.3, "heating to 298 K": 1.9}, "PBE0-D3(BJ)_entropy_at_298_K_J_per_mol_K": 146, "ωB97M-V_Gibbs_energy_at_1_bar_kJ_per_mol": {"298 K": 21, "500 K": -9, "700 K": -37}, "D3(BJ)_dispersion's_part_of_PBE0's_value_kJ_per_mol": 19.2}, "the_broken_bond_in_PBE0-D3(BJ)": {"ligand": "PH3", "distances_Å": {"W–P": 2.565}, "bond_order": 0.51, "relaxed_force_constant_N_per_m": 107, "ligand's_intrinsic_charge_e": 0.31, "ligand's_Bader_charge_e": 0.22, "electronic_energy_to_part_the_unrelaxed_fragments_kJ_per_mol": 139, "their_relaxation_afterwards_kJ_per_mol": {"the rest": -41, "the ligand": -11}}, "ceilings_on_the_rate": {"method": "A rough ceiling, as no path was searched: the equilibrium constant, times the rate at which the two products would rejoin if every collision of hard spheres 5 Å across did so, and at most kT/h. A barrier to rejoining, a change of spin or the need to line up makes the real rate lower, perhaps by powers of ten. It's the forward rate alone, in the high-pressure limit, so a small molecule at a reactor's pressure can be far slower, and a surface far faster. The rates aren't checked against measurements, and an error of 10 kJ/mol changes one 8-fold at 300 °C. The methods share their entropies, whose error can be tenfold too, and isn't in the spread.", "200 °C": {"log10_of_the_rate_per_s": {"ωB97M-V": 10.4, "PBE0-D3(BJ)": 9.2, "r²SCAN-D4": 10.1, "ωB97M(2)": 9.6, "CCSD(T)": 10.1}, "spread_across_methods_in_powers_of_ten": 1.2, "in_ωB97M-V": {"set_by": "the products' parting", "ΔH_kJ_per_mol": 63, "log10_of_the_prefactor_of_exp(−ΔH/RT)_per_s": 17.3}}, "300 °C": {"log10_of_the_rate_per_s": {"ωB97M-V": 11.5, "PBE0-D3(BJ)": 10.6, "r²SCAN-D4": 11.3, "ωB97M(2)": 10.9, "CCSD(T)": 11.3}, "spread_across_methods_in_powers_of_ten": 1.0, "in_ωB97M-V": {"set_by": "the products' parting", "ΔH_kJ_per_mol": 61, "log10_of_the_prefactor_of_exp(−ΔH/RT)_per_s": 17.1}}, "400 °C": {"log10_of_the_rate_per_s": {"ωB97M-V": 12.3, "PBE0-D3(BJ)": 11.5, "r²SCAN-D4": 12.2, "ωB97M(2)": 11.8, "CCSD(T)": 12.1}, "spread_across_methods_in_powers_of_ten": 0.8, "in_ωB97M-V": {"set_by": "the products' parting", "ΔH_kJ_per_mol": 60, "log10_of_the_prefactor_of_exp(−ΔH/RT)_per_s": 17.0}}}, "species": [{"species": "WCl5(PH3)", "name": "pentachloro(phosphine)tungsten", "formula": "H3Cl5PW", "spin": "doublet", "⟨S²⟩_in_ωB97M-V": 0.755, "starts_relaxed": {"by the learned potential": 32, "by DFT, until clearly higher": 1}, "in_PBE0-D3(BJ)": {"bonds_to_the_centre": [{"ligand": "Cl", "count": 2, "distances_Å": {"W–Cl": 2.267}, "bond_order": 0.94, "relaxed_force_constant_N_per_m": 252, "ligand's_intrinsic_charge_e": -0.26}, {"ligand": "Cl", "count": 2, "distances_Å": {"W–Cl": 2.321}, "bond_order": 0.84, "relaxed_force_constant_N_per_m": 200, "ligand's_intrinsic_charge_e": -0.35}, {"ligand": "Cl", "count": 1, "distances_Å": {"W–Cl": 2.3}, "bond_order": 0.89, "relaxed_force_constant_N_per_m": 187, "ligand's_intrinsic_charge_e": -0.28}, {"ligand": "PH3", "count": 1, "distances_Å": {"W–P": 2.565}, "bond_order": 0.51, "relaxed_force_constant_N_per_m": 107, "ligand's_intrinsic_charge_e": 0.31}], "angles_degrees": {"Cl–W–Cl": [89, 90, 92, 98, 103, 159, 176], "Cl–W–P": [76, 83, 88, 174]}, "centre's_charge_e": {"intrinsic": 1.17, "Bader": 2.28}, "centre's_intrinsic_spin_population": 0.84, "dipole_moment_D": 4.78, "highest_filled_level_eV": -6.71, "orbital_gap_eV": 2.44, "zero_point_energy_kJ_per_mol": 90.1, "entropy_at_298_K_J_per_mol_K": 471, "strongest_harmonic_infrared_bands_[cm⁻¹,km/mol]": [[353, 143], [362, 110], [378, 95], [396, 27], [989, 94]], "atoms_Å": "W 0.000 0.000 0.000; Cl -1.865 -0.716 -1.071; Cl 1.652 -1.242 -0.944; Cl 0.367 1.652 -1.588; Cl -0.992 1.548 1.382; Cl -0.238 -1.615 1.649; P 1.955 0.982 1.339; H 1.880 0.805 2.731; H 2.097 2.377 1.252; H 3.274 0.559 1.085"}}, {"species": "WCl5", "name": "tungsten pentachloride", "formula": "Cl5W", "spin": "doublet", "⟨S²⟩_in_ωB97M-V": 0.755, "starts_relaxed": {"by the learned potential": 16, "by DFT, until clearly higher": 6}, "in_PBE0-D3(BJ)": {"bonds_to_the_centre": [{"ligand": "Cl", "count": 2, "distances_Å": {"W–Cl": 2.3}, "bond_order": 0.88, "relaxed_force_constant_N_per_m": 226, "ligand's_intrinsic_charge_e": -0.32}, {"ligand": "Cl", "count": 2, "distances_Å": {"W–Cl": 2.233}, "bond_order": 1.04, "relaxed_force_constant_N_per_m": 250, "ligand's_intrinsic_charge_e": -0.21}, {"ligand": "Cl", "count": 1, "distances_Å": {"W–Cl": 2.219}, "bond_order": 1.07, "relaxed_force_constant_N_per_m": 264, "ligand's_intrinsic_charge_e": -0.18}], "angles_degrees": {"Cl–W–Cl": [89, 91, 116, 122, 177]}, "centre's_charge_e": {"intrinsic": 1.24, "Bader": 2.3}, "centre's_intrinsic_spin_population": 0.86, "dipole_moment_D": 0.67, "highest_filled_level_eV": -6.97, "orbital_gap_eV": 2.32, "zero_point_energy_kJ_per_mol": 17.0, "entropy_at_298_K_J_per_mol_K": 407, "strongest_harmonic_infrared_bands_[cm⁻¹,km/mol]": [[120, 22], [369, 156], [397, 149], [417, 9], [426, 81]], "atoms_Å": "W 0.000 0.000 0.000; Cl 0.737 0.326 -2.154; Cl -2.106 0.159 -0.725; Cl -0.787 -0.233 2.148; Cl 1.057 -1.947 0.122; Cl 0.979 1.917 0.596"}}, {"species": "PH3", "name": "phosphine", "formula": "H3P", "smiles": "P", "spin": "singlet"}], "run_times": ["search over shapes, conformers and spins, with the learned potential OrbMol-v2, 3 runs (4 to 10 atoms): 8 to 30 s each on 4 vCPUs (AMD EPYC, Intel Xeon).", "PBE0-D3(BJ) relaxations and vibrations, in the DFT code (10 atoms): 985 s on 8 vCPUs (AMD EPYC).", "single points in four functionals, with PBE0's charges and bond orders, in the DFT code (10 atoms): 264 s on 8 vCPUs (AMD EPYC).", "PBE0-D3(BJ) relaxations and vibrations, in the DFT code, 2 runs (4 to 6 atoms): 8 to 1,772 s each on 4 vCPUs (AMD EPYC).", "single points in four functionals, with PBE0's charges and bond orders, in the DFT code, 2 runs (4 to 6 atoms): 8 to 186 s each on 4 vCPUs (AMD EPYC).", "PBE0 single points without and with spin–orbit coupling, in the DFT code, 3 runs (4 to 10 atoms): 3 to 231 s each on 4 vCPUs (AMD EPYC).", "CCSD(T) in a triple-zeta basis, and MP2 in a quadruple-zeta one, in the DFT code, in which at least one calculation stopped for want of memory (10 atoms): 286 s on 16 vCPUs (AMD EPYC).", "CCSD(T) in a triple-zeta basis, and MP2 in a quadruple-zeta one, in the DFT code (10 atoms): 1,579 s on 32 vCPUs (AMD EPYC).", "CCSD(T) in a triple-zeta basis, and MP2 in a quadruple-zeta one, in the DFT code (6 atoms): 639 s on 16 vCPUs (AMD EPYC).", "CCSD(T) in a triple-zeta basis, and MP2 in a quadruple-zeta one, in the DFT code (4 atoms): 4 s on 4 vCPUs (AMD EPYC).", "PBE0-D3(BJ) single points of the two unrelaxed fragments, in the DFT code (6 atoms): 44 s on 4 vCPUs (AMD EPYC)."]}